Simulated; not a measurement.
{"formula": "RbCuAu2S2", "space_group": "C2/m", "property": "spin–orbit splittings at the band edges", "method": {"name": "r²SCAN with spin–orbit coupling", "program": "dft", "known_error": "In our tests on 11 semiconductors with no atom heavier than tellurium, r²SCAN's split-off energies were typically 5% under the measured ones (in Carrier and Wei, arXiv:cond-mat/0403409), while its gaps are usually too narrow, and its spin splittings have had only one test against measurement (Sakano et al., arXiv:1205.3005)."}, "notes": ["The bands, and so the gap, were made self-consistent with spin–orbit coupling, with no atom moved.", "The crystal has an inversion, which with time reversal keeps every level twofold, so no band's spins are split.", "Coordinates of k are in the reciprocal axes of the conventional cell.", "The remaining notes are on the crystal's structure and ground state.", "r²SCAN+rVV10 puts Cu's and Ag's filled d levels too high, so such a compound's gap is typically 0.6 to 1.1 eV too narrow, and can close."], "structure": {"cell": {"a": 9.322, "b": 6.077, "c": 5.347, "beta": 90.24}, "sites": [["Rb", "2a", 0, 0, 0], ["Cu", "2d", 0, 0.5, 0.5], ["Au", "4f", 0.25, 0.25, 0.5], ["S", "4i", 0.3414, 0, 0.794]], "relaxed_in": "r²SCAN+rVV10", "starting_structure": "a guess, made by putting other elements into another crystal's structure, and relaxing or resizing it with learned potentials"}, "values": {"r²SCAN_gap_without_the_coupling_eV": 1.39, "r²SCAN_gap_with_the_coupling_eV": 1.29, "valence_top_at": "zone-boundary point k = (0, 0, 0.5)", "conduction_bottom_at": "Γ", "valence_spin_splitting_meV": 0, "valence_spin_splitting_coefficient_α_eV_Å": 0, "conduction_spin_splitting_meV": 0, "conduction_spin_splitting_coefficient_α_eV_Å": 0}, "ground_state": {"method": "r²SCAN+rVV10", "program": "dft", "energy_above_hull_meV_per_atom": 17, "magnetic_order": "none"}, "notes_on_the_results": {"notes": ["Without the coupling, neither edge is a threefold level that lies clear of the other bands, so no split-off energy is given."]}, "run_times": {"this_property": ["r²SCAN single point, 2 runs (6 atoms): 10 s (64 k-points) and 23 s (240 k-points) on 4 vCPUs (Intel Xeon).", "r²SCAN single point with band energies, 3 runs (6 atoms, 64 k-points): from 7 s (bands at 15 k-points) to 25 s (bands at 122 k-points) on 4 vCPUs (Intel Xeon), summing to 43 s.", "r²SCAN+SOC single point with band energies (6 atoms, 64 k-points, with a search for the band edges over many further k-points): 12 s on 16 vCPUs (Intel Xeon).", "Together these used 8.3 vCPU-minutes."]}}